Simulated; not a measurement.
{"formula": "Ba2Pt3AgIn4", "space_group": "P-4m2", "property": "Bader charges", "method": {"name": "r²SCAN, with Bader's analysis of the density", "program": "our DFT code", "known_error": "In our tests on over 100 crystals, our DFT code's and VASP's mean charges of an element differed by 0.01 e in the median, and by about 0.3 e at most, in perchlorates, where our DFT code's match a calculation with all the electrons."}, "notes": ["Sites are numbered by element in the order of the structure's list, and are given only where an element's atoms differ by 0.05 e or more.", "A Bader charge is not an oxidation state: in a salt it's usually smaller, and in an alloy it also counts how the atoms share the space.", "Our own script averages the atoms' charges, and gives any maximum of the density on a bond between two like atoms of a non-metal or metalloid to those atoms.", "Electrons between the atoms, as in an electride, count as an atom's unless the density has a maximum there.", "The values leave out spin–orbit coupling."], "structure": {"cell": {"a": 4.863, "c": 10.578}, "sites": [["Ba", "2g", 0, 0.5, 0.2423], ["Pt", "1a", 0, 0, 0], ["Pt", "2g", 0, 0.5, 0.623], ["Ag", "1b", 0.5, 0.5, 0], ["In", "1c", 0.5, 0.5, 0.5], ["In", "1d", 0, 0, 0.5], ["In", "2g", 0, 0.5, 0.8774]], "relaxed_in": "r²SCAN", "starting_structure": "a calculated one from the Alexandria database"}, "values": {"mean_charges_e": {"Ba": 1.32, "Pt": -1.3, "Ag": -0.45, "In": 0.43}, "charges_of_unlike_sites_e": {"Pt1": -1.17, "Pt2": -1.37, "In1": 0.48, "In2": 0.48, "In3": 0.38}, "mean_basin_volumes_Å3": {"Ba": 26.5, "Pt": 29.5, "Ag": 23.2, "In": 21.4}}, "ground_state": {"method": "r²SCAN", "program": "our DFT code", "energy_above_hull_meV_per_atom": 19, "magnetic_order": "none"}, "repeats": [{"of": "Bader's analysis", "report": ["The program critic2 divided VASP's r²SCAN density of our DFT code's structure among the atoms by Bader's method.", "Bader charges, in e, as each element's mean: Ba +1.32, Pt −1.30, Ag −0.45 and In +0.43.", "Where an element's atoms differ, their charges by site are: Pt1 −1.17, Pt2 −1.37, In1 +0.48, In2 +0.48 and In3 +0.38."]}], "run_times": {"this_property": ["Our DFT code, r²SCAN single point with Bader charges (10 atoms, 384 k-points): 41 s on 4 vCPUs (AMD EPYC)."]}}